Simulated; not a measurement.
{"formula": "AgZn2", "space_group": "Fd-3m", "property": "optical response and colour of a metal", "method": {"name": "r²SCAN", "program": "dft", "known_error": "In our tests on 21 metals, its reflectance near 633 nm missed the measured one by 4 percentage points in the median, but by 19 to 28 in copper, TiN and AuAl₂, and in an earlier test by 38 in VN."}, "notes": ["The spectrum is that of independent particles, without local fields or spin–orbit coupling. The free electrons' damping isn't calculated, but taken as 0.1 eV. The transitions between bands are smeared by 0.1 eV, and their lifetimes, which would smooth peaks and dips, are left out.", "A reflectance is a flat surface's at normal incidence, and the colour is that of its mirror reflection in daylight. They and ε are means over polarisations. The film is free-standing and has that mean ε, and the sunlight is AM1.5G. The sphere is far smaller than the wavelength, and a value for a range is a mean over photon energy.", "r²SCAN puts the filled d bands of Ag too high, so any transitions from them begin too low, in a true metal by some tenths of an eV.", "The lowest plasmon is taken as the first energy at which ε₁ rises through zero with an ε₂ under 2, or under 5 if that zero is sharp. The strongest peak of energy loss can lie far higher. Over 8 eV ε₁ often grazes zero, so the plasmon can be many eV wide, and another zero could have counted. Its energy hasn't been tested against measurement."], "structure": {"origin_choice": 2, "cell": {"a": 7.11}, "sites": [["Ag", "8a", 0.125, 0.125, 0.125], ["Zn", "16d", 0.5, 0.5, 0.5]], "relaxed_in": "r²SCAN", "starting_structure": "a calculated one from the Open Quantum Materials Database"}, "values": {"unscreened_plasma_energy_of_free_electrons_eV": 6.32, "lowest_plasmon_eV": 9.96, "interband_onset_eV": null, "reflectance_percent": {"450 nm": 69, "550 nm": 68, "633 nm": 67, "650 nm": 66}, "permittivity_at_633_nm": {"ε1": -9.2, "ε2": 36}, "interband_ε2": {"0.5 eV": 37, "0.75 eV": 39, "1 eV": 43, "1.25 eV": 31, "1.5 eV": 30, "2 eV": 35, "3 eV": 13, "5 eV": 3.7}, "plasmonic_quality_−ε1/ε2_at_633_nm": 0.25, "colour_CIELAB": {"L*": 86, "a*": 0, "b*": 0, "C*": 1}, "sunlight_absorbed_by_an_opaque_piece_percent": 31, "daylight_through_a_10_nm_film_percent": 14, "absorption_of_a_small_sphere_in_water_um2_per_um3": {"400 to 700 nm": 11, "700 to 1350 nm": 4.1}, "mean_interband_ε2_from_800_to_2500_nm": 36}, "ground_state": {"method": "r²SCAN", "program": "dft", "energy_above_hull_meV_per_atom": 0, "magnetic_order": "none"}, "notes_on_the_results": {"notes": ["With the transitions between bands, the lowest plasmon lies at 9.96 eV, where the mean ε₁ rises through zero and ε₂, with the free electrons' part, is 1.6.", "Up to 8 eV, the mean ε₂ of the transitions between bands has local peaks of 43 at 0.9 eV and 35 at 1.9 eV. It is already over 1 at 0.3 eV, the lowest energy that is looked at, so no onset is given. A clear window, in which it stays under 1 just above the plasmon, is looked for only where the plasmon lies under 5 eV.", "The absorption of a small sphere of it in water has no strong, clear peak between 0.5 and 5 eV, but rises to 132 μm² per μm³ by 5 eV. The sphere's plasmon needs ε₁ near −3.5 and a small ε₂."]}, "run_times": {"this_property": ["r²SCAN single point with independent-particle optics (6 atoms, 9×9×9 k-mesh, 72 bands, k·p interpolation between the k-points): 22 s on 4 vCPUs (Intel Xeon)."]}}